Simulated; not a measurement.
{"formula": "Sr2Ru2Ge2N", "space_group": "C2/m", "property": "surface energy and work function", "of": {"face": "(0 0 1)", "termination": "Sr, with Ge at 0.22 Å beneath it as cut"}, "method": {"name": "r²SCAN on a slab", "program": "dft", "known_error": "In our r²SCAN tests, work functions were 0.2 eV too low on average and up to 0.7 (37 faces of 16 crystals), and five elements' mean surface energies within 21% of measurement; compounds' are untested."}, "notes": ["The surface stress is rough: in our test on one face of a metal, it went from 0.8 to 1.9 N/m with the mesh and the thickness.", "The cut breaks 17.0 Sr–Ge (3.33 Å) bonds per nm², for the two new faces together.", "The slab is bare and stoichiometric. A learned potential (PET-OMat) chose its cut and starting positions, from which r²SCAN relaxed it. A reconstruction may have been missed, and no other thickness was tried."], "values": {"surface_energy_J_per_m2": 0.63, "work_function_eV": 2.44, "tensile_surface_stress_averaged_over_directions_N_per_m": 0.8, "outer_atoms_move_out_from_slab_middle_A": {"Sr": -0.09}}, "structure": {"cell": {"a": 11.524, "b": 4.092, "c": 7.339, "beta": 125.4}, "sites": [["Sr", "4i", 0.4423, 0, 0.6986], ["Ru", "4i", 0.1832, 0, 0.0708], ["Ge", "4i", 0.1835, 0, 0.736], ["N", "2a", 0, 0, 0]], "relaxed_in": "r²SCAN", "starting_structure": "a calculated one from the Alexandria database", "slab": {"atoms": 21, "thickness_A": 17.9, "surface_cell": {"a": 4.09, "b": 6.11, "gamma": 109.5}}}, "ground_state": {"method": "r²SCAN", "program": "dft", "energy_above_hull_meV_per_atom": 0, "magnetic_order": "none"}, "run_times": {"this_property": ["The learned potential PET-OMat, first guess at the structure, which DFT may not use (7 atoms): 10 s on 4 vCPUs (AMD EPYC).", "The learned potential PET-OMat, screening and relaxations of candidate slabs, 3 runs (at most 112 atoms): from 41 s (1 face) to 2.8 min (15 faces) on 16 vCPUs, summing to 4.1 min.", "r²SCAN relaxation in a fixed cell, 5 runs (cell with vacuum): from 28 s (21 atoms, 45 k-points, 5 steps) to 1.9 min (42 atoms, 25 k-points, 8 steps) on 16 vCPUs, summing to 4.5 min.", "r²SCAN single point, 10 runs: from 15 s (7 atoms, 1,568 k-points) to 61 s (42 atoms, 56 k-points, cell with vacuum) on 16 vCPUs (AMD EPYC), summing to 6.2 min.", "Together these used 4.0 vCPU-hours.", "These runs were for 5 cuts of its faces together."]}}